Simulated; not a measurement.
{"formula": "La4GeBi", "space_group": "C2/c", "property": "electric field gradients and quadrupole couplings", "method": {"name": "r²SCAN", "program": "dft", "known_error": "In our tests on 74 crystals, none a known magnet or with a U, 83 quadrupole couplings lay typically 10% from the measured ones, but small ones can be far off, and in four salts with nearly degenerate d orbitals Fe's Mössbauer splittings were mostly 1.6 to 3 times too large."}, "notes": ["The gradients are for atoms at rest. Vzz is the tensor's principal value of largest size. A coupling is the size of eQVzz/h, for the isotope's tabulated quadrupole moment Q (Stone, IAEA, INDC(NDS)-0833, 2021, and for Bi arXiv:2503.19488). A site's number counts its element's sites in the structure's order. The gradients are calculated with harder PAW data than usual, which can change the gradients at elements other than Bi by about a tenth.", "Spin–orbit coupling is left out, which can move the gradients at and beside Bi. In our tests it moved some heavy elements' by next to nothing, and Bi's in Bi₂Se₃ by over half."], "caution": "Some of these results are doubtful; see the notes after them.", "values": {"sites": {"La1": {"Vzz_1e21_V_per_m2": -9.08, "asymmetry": 0.26, "isotope": "139La", "quadrupole_coupling_size_MHz": 45.2, "highest_NQR_line_MHz": 9.63}, "La2": {"Vzz_1e21_V_per_m2": 6.51, "asymmetry": 0.45, "isotope": "139La", "quadrupole_coupling_size_MHz": 32.4, "highest_NQR_line_MHz": 6.8}, "Ge": {"Vzz_1e21_V_per_m2": 13.3, "asymmetry": 0.25, "isotope": "73Ge", "quadrupole_coupling_size_MHz": 62.9, "highest_NQR_line_MHz": 10.4}, "Bi": {"Vzz_1e21_V_per_m2": 15.5, "asymmetry": 0.44, "Vzz_axis": "at 84° to its shortest bond (to La)", "isotope": "209Bi", "quadrupole_coupling_size_MHz": 159, "highest_NQR_line_MHz": 26.0}}}, "structure": {"cell": {"a": 9.065, "b": 14.606, "c": 6.408, "beta": 112.18}, "sites": [["La", "8f", 0.1015, 0.1828, 0.0628], ["La", "8f", 0.206, 0.4196, 0.3505], ["Ge", "4e", 0, 0.9981, 0.25], ["Bi", "4e", 0, 0.6187, 0.25]], "relaxed_in": "r²SCAN", "starting_structure": "a calculated one from the Alexandria database"}, "ground_state": {"method": "r²SCAN", "program": "dft", "energy_above_hull_meV_per_atom": 108, "magnetic_order": "ferromagnetic", "kind_of_order_is_decided_in_this_method": false}, "notes_on_the_results": {"notes": ["By Löwdin's projections, Bi's p orbital along the axis of Vzz holds 1.24 electrons, and the two across it 1.24 each on average. These counts move charge from anions to cations, so they compare only between sites with like neighbours, and to about 0.03 electron. In our tests an imbalance of under 0.2 electron followed the gradient poorly.", "At La1, La2 and Ge, a coarser mesh of k-points may change the gradient by up to a quarter, or by 0.04 × 10²¹ V/m² where it is small.", "The gradients are those of the magnetic state, whose order, uneven filling of the orbitals or slight distortion can give a site a gradient or an asymmetry that the structure's symmetry forbids. Where it makes a site's atoms differ, the largest is given. Vzz runs from −9.08 to −8.48 at La1 and from +6.25 to +6.51 at La2. An NQR line leaves out the hyperfine field of that order, which would split it.", "The remaining notes are on the crystal's structure and ground state.", "The magnetic order is undecided, since a rougher run with opposed spins, which are slight within the atomic spheres, ended near or below parallel spins and wasn't followed up. DFT often gives a metal weak moments that the real one lacks, so this one's may not be real."]}, "run_times": {"this_property": ["r²SCAN single point with electric field gradients, with its SCF unconverged, 2 runs (12 atoms, spin-polarised, 800 eV cutoff): 19 min (240 k-points) and 45 min (490 k-points) on 16 vCPUs (Intel Xeon).", "r²SCAN single point with electric field gradients, 2 runs (12 atoms, spin-polarised, 800 eV cutoff): 26 min (240 k-points) and 44 min (490 k-points) on 32 vCPUs (Intel Xeon).", "r²SCAN single point (12 atoms, 240 k-points, spin-polarised): 21 min on 16 vCPUs (Intel Xeon).", "Together these used 60 vCPU-hours."]}}